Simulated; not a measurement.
{"formula": "Dy2Rh3Si5", "space_group": "Ibam", "property": "optical response and colour of a metal", "method": {"name": "r²SCAN", "program": "our DFT code", "known_error": "In our tests on 21 metals, its reflectance near 633 nm missed the measured one by 4 percentage points in the median, but by 19 to 28 in copper, TiN and AuAl₂, and in an earlier test by 38 in VN."}, "notes": ["The spectrum is that of independent particles, without local fields or spin–orbit coupling. The free electrons' damping isn't calculated, but taken as 0.1 eV. The transitions between bands are smeared by 0.1 eV, and their lifetimes, which would smooth peaks and dips, are left out.", "A reflectance is a flat surface's at normal incidence, and the colour is that of its mirror reflection in daylight. They and ε are means over polarisations. The film is free-standing and has that mean ε, and the sunlight is AM1.5G. The sphere is far smaller than the wavelength, and a value for a range is a mean over photon energy. The dip is the lowest clear local minimum from 390 to 750 nm, and its place is only rough.", "The 4f electrons of Dy are held in the core, so every transition from or to them is missing.", "The lowest plasmon is taken as the first energy at which ε₁ rises through zero with an ε₂ under 2, or under 5 if that zero is sharp. The strongest peak of energy loss can lie far higher. Over 8 eV ε₁ often grazes zero, so the plasmon can be many eV wide, and another zero could have counted. Its energy hasn't been tested against measurement.", "The remaining notes are on the crystal's structure and ground state.", "Dy is calculated as trivalent, with its 4f electrons held in the core, so their moment and levels are left out. Its PAW file is pslibrary's, regenerated with an added f projector that was set by agreement with VASP."], "values": {"unscreened_plasma_energy_of_free_electrons_eV": 2.77, "least_unscreened_plasma_energy_over_polarisations_eV": 2.43, "polarisation_of_plasmon_and_onset": "along c", "lowest_plasmon_eV": 19.28, "interband_onset_eV": null, "reflectance_percent": {"450 nm": 40, "550 nm": 41, "633 nm": 45, "650 nm": 46}, "permittivity_at_633_nm": {"ε1": 1.8, "ε2": 13}, "dip_in_reflectance": {"wavelength_nm": 510, "reflectance_percent": 39}, "interband_ε2": {"0.5 eV": 74, "0.75 eV": 40, "1 eV": 27, "1.25 eV": 22, "1.5 eV": 18, "2 eV": 13, "3 eV": 12, "5 eV": 10}, "colour_CIELAB": {"L*": 71, "a*": 3, "b*": 2, "C*": 4}, "sunlight_absorbed_by_an_opaque_piece_percent": 48, "daylight_through_a_10_nm_film_percent": 35, "width_of_hyperbolic_range_eV": 0.0, "absorption_of_a_small_sphere_in_water_um2_per_um3": {"400 to 700 nm": 15, "700 to 1350 nm": 7.1}, "mean_interband_ε2_from_800_to_2500_nm": 32}, "structure": {"cell": {"a": 9.838, "b": 11.57, "c": 5.703}, "sites": [["Dy", "8j", 0.2309, 0.3683, 0], ["Rh", "4a", 0, 0, 0.25], ["Rh", "8j", 0.1096, 0.64, 0], ["Si", "4b", 0.5, 0, 0.25], ["Si", "8g", 0, 0.2219, 0.25], ["Si", "8j", 0.1571, 0.1054, 0]], "relaxed_in": "r²SCAN", "starting_structure": "a calculated one from the Materials Project"}, "ground_state": {"method": "r²SCAN", "program": "our DFT code", "energy_above_hull_meV_per_atom": 0, "magnetic_order_without_4f_moments": "none"}, "notes_on_the_results": {"notes": ["The free electrons' plasma energy is 2.77 eV (2.4 along a, 2.8 along b and 3.0 along c). The plasmon is given for light polarised along c, where the crystal conducts best. That polarisation's ε₁ first rises through zero at 1.89 eV, but with an ε₂ of 11 that is too damped to count as a plasmon. The lowest zero that is sharp, or has little loss, is the plasmon at 19.28 eV.", "For light polarised along c, the ε₂ of the transitions between bands is already over 1 at 0.3 eV, the lowest energy that is looked at, so no onset is given. A clear window, in which it stays under 1 just above the plasmon, is looked for only where the plasmon lies under 5 eV.", "At 633 nm, depending on the polarisation, it reflects 50% along a, 42% along b and 41% along c, a contrast of 9 points.", "The absorption of a small sphere of it in water has no strong, clear peak between 0.5 and 5 eV, but rises to 46 μm² per μm³ by 5 eV. The sphere's plasmon needs ε₁ near −3.5 and a small ε₂.", "From 4.89 eV to 6.40 eV, ε₁ is negative for one polarisation and positive for another, and that is the widest of several such stretches. But to count as hyperbolic it has to be larger in size than ε₂ in both, and no such range is 0.05 eV wide. Within that stretch it comes nearest at 5.84 eV, where ε is −0.41 + 7.8i along a, −1.5 + 9.2i along b and 0.98 + 7.8i along c."]}, "run_times": {"this_property": ["Our DFT code, r²SCAN single point with independent-particle optics (20 atoms, 256 k-points, 147 empty bands): 24 min on 16 vCPUs (AMD EPYC)."]}}